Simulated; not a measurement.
{"formula": "Mg4TiN4", "space_group": "P-1", "property": "point defect", "of": {"defect": "interstitial Ti"}, "method": {"name": "DD-RSH-CAM supercell at one k-point, with the atoms held where r²SCAN left them after a search in PBEsol, and corrected for its size", "program": "Our DFT code for the hybrid's energies, with VASP 6.6.1 for the search and the defect's orbitals, our DFT code for the band gap and the permittivities, and pydefect 0.10.1 for the correction", "known_error": "This sort of defect wasn't checked systematically, but donors' levels deeper than 0.1 eV were 0.4 eV from measured ones on average, and anion vacancies' 0.2 eV. Those checks against measurement, and any on this hybrid's levels in the notes, took its energies from VASP, and weren't repeated with our DFT code's, which are used here."}, "notes": ["Charges from +4 to +2 were calculated, in a supercell of 72 atoms whose images lie 10.2 Å apart. There, at one mean-value k-point, away from Γ, VASP relaxed 24 defect structures with PBEsol, and then, with r²SCAN, the best at each charge that the defect held. A relaxation stops, often at its first step in the second functional, once it is predicted to gain under 4 meV more in the first or 8 meV in the second, and that gain is counted. One that runs out of steps may have up to 50 meV left. The size correction (after Kumagai and Oba) uses a static permittivity of 11.7 to 13.0 by axis.", "The remaining notes are on the crystal's structure and ground state.", "The gap in r²SCAN is typically 20 to 30% too narrow, by our tests."], "caution": "Some of these results are doubtful; see the notes after them.", "values": {"host_band_gap_eV": 3.25, "stable_charges": null, "transition_levels": [{"charges": "+4/+3", "above_valence_band_eV": 1.39, "below_conduction_band_eV": 1.86}, {"charges": "+3/+2", "above_valence_band_eV": 2.38, "below_conduction_band_eV": 0.87}, {"charges": "+2/+1", "above_valence_band_eV": null, "below_conduction_band_eV": null}, {"charges": "+1/0", "above_valence_band_eV": null, "below_conduction_band_eV": null}]}, "structure": {"cell": {"a": 5.424, "b": 5.443, "c": 8.218, "alpha": 70.68, "beta": 83.59, "gamma": 68.87}, "sites": [["Mg", "2i", 0.2267, 0.3235, 0.2957], ["Mg", "2i", 0.2366, 0.5549, 0.9259], ["Mg", "2i", 0.242, 0.9793, 0.0867], ["Mg", "2i", 0.2548, 0.7401, 0.5028], ["Ti", "2i", 0.2222, 0.1072, 0.7301], ["N", "2i", 0.0063, 0.9148, 0.696], ["N", "2i", 0.01, 0.309, 0.8792], ["N", "2i", 0.3404, 0.3196, 0.5267], ["N", "2i", 0.4929, 0.8088, 0.8915]], "relaxed_in": "r²SCAN", "starting_structure": "a calculated one from the Materials Project"}, "ground_state": {"method": "r²SCAN", "program": "our DFT code", "energy_above_hull_meV_per_atom": 34, "magnetic_order": "none"}, "notes_on_the_results": {"notes": ["VASP then ran DD-RSH-CAM on three of the defect's structures and on the perfect cell, with the atoms held. Those are the states that were stable in r²SCAN or might become so, with any other spin that lay lowest in PBEsol but that neither of the two could hold, and the hybrid hasn't tested any other charge. The valence-band top is the perfect cell's highest level, moved by r²SCAN's step from its k-point to the true top, and the gap of 3.3 eV is DD-RSH-CAM's by our DFT code. DD-RSH-CAM's share of exact exchange falls from 100% at short range to 19% at long range, which is the inverse of the crystal's electronic permittivity, and is half way between at 0.4 Å. Where a band edge is made of d levels whose shell isn't full, DD-RSH-CAM's gap can be far too wide: by 1 to 3 eV in the monoxides from MnO to NiO (Liu et al., 2020, J. Phys.: Condens. Matter 32, 015502). In our tests it is 0.7 eV too wide in TiO₂, whose shell is empty, and in LiCoO₂, whose cobalt has no moment, it is 6.5 eV where HSE06 gives 4.2. Our DFT code then ran each of VASP's DD-RSH-CAM supercells again, with its own PAW files, starting from VASP's spins, and sought no other spin. The hybrid's energies and forces, the potentials for its size corrections and the perfect cell's levels are all our DFT code's. VASP's runs give only the shapes and heights of the defect's orbitals, which decide whether a state counts, and the atoms' shares of the spin.", "As the Fermi level rises through the gap, the defect's charge seems to go from +4 to +3, then +2, then +1, then 0. (+4/+3) lies 1.39 eV above the valence-band top and 1.86 eV below the conduction-band bottom. (+3/+2) lies 2.38 eV above the valence-band top and 0.87 eV below the conduction-band bottom. (+2/+1) isn't settled: at a charge of +1, its electron might trap itself in so polar a crystal, and no distortion that would trap it was calculated. (+1/0) isn't settled: at a charge of +1, its electron might trap itself in so polar a crystal, and no distortion that would trap it was calculated. It isn't known whether the defect can turn negative.", "At a charge of +4, it has 4 N at 1.89 to 1.98 Å, and one Mg atom has moved 2.4 Å away from it. At a charge of +3, with one unpaired electron and 79% of the atoms' spin on one Ti, it has 4 N at 1.89 to 2.26 Å, and one Mg atom has moved 3.1 Å away from it. At a charge of +2, it has 2 N at 1.87 to 1.91 Å, and one Mg atom has moved 3.1 Å away from it.", "At a charge of +4, DD-RSH-CAM leaves a force of 0.8 eV/Å, net of any in the perfect cell, on an atom, so that state might gain up to some tenths of an eV by relaxing.", "Where Ti has a partly filled d or f shell, its levels are less sure, since its structures and spins come from semilocal functionals, and a hybrid too can misplace such a shell. At charges of +4 and +2, nine of the structures began with this Ti exchanged with a nearby Mg. Low-lying results were relaxed at neighbouring charges too. The promising ones were relaxed with r²SCAN too, and were to count only where they lay over 0.05 eV below the best other structure. In VASP's runs with r²SCAN, those led to a lower structure than the rest of the search did, by 0.58 eV at +3 and 0.73 eV at +2. At +3 and +2 this Ti has taken the place of one Mg, and lies 0.11 to 0.22 Å from that site. So the defect is there really Ti on Mg's site, with an interstitial Mg 3.26 to 3.35 Å away. At +3 that Mg has 4 N at 1.98 to 2.39 Å and 1 Mg at 2.42 Å. No barrier between the forms was calculated, so a higher one may persist, with other levels. With a shallow or a trapped carrier, the defect keeps the form that it has at the charge which binds that carrier. Once this Ti has the site of one Mg, and that atom lies about 4.2 Å away or more, the two are taken as separate defects, and aren't counted here. In PBEsol such a pair lies below the structure that is counted, by about 0.1 eV at +4, with the Mg 4.4 Å away. So there, and perhaps at other charges, the defect is only metastable. Once it has parted, its energies, levels and stable charges would be those two defects', and not these.", "Each charge's spin was chosen at a k-point that splits degenerate levels, and in PBEsol unless another came close there, so a higher one may be the true one. Only its likeliest places were calculated, so a lower one may have been missed. At a charge of +4 it has pushed one Mg so far that it may have taken that atom's site, and left that atom as the interstitial. The two may then cost less apart. Only the nearest neighbours are listed, so longer bonds may be left out."]}, "run_times": {"this_property": ["Our DFT code, r²SCAN DFPT permittivity and Born charges with their ground state (18 atoms, 75 k-points, further k-points of its own for the field's response): 27 s on 16 vCPUs (AMD EPYC).", "Our DFT code, RPA@r²SCAN dielectric matrix at one q-point with its ground state (18 atoms, 4 k-points, 891 empty bands, 150 eV screening cutoff): 24 s on 16 vCPUs (Intel Xeon).", "Our DFT code, DD-RSH-CAM single point (18 atoms, 60 k-points): 95 s on 16 vCPUs (Intel Xeon).", "Our DFT code, DD-RSH-CAM's screened stand-in single point with band energies (18 atoms, 60 k-points, bands at 1 k-point): 3.0 min on 16 vCPUs (Intel Xeon).", "Our DFT code, r²SCAN single point (18 atoms, 60 k-points): 14 s on 4 vCPUs (Intel Xeon 6975P-C).", "Our DFT code, HSE06 single point with band energies (18 atoms, 60 k-points, bands at 1 k-point): 93 s on 16 vCPUs (Intel Xeon).", "Our DFT code, r²SCAN single point with band energies (18 atoms, 120 k-points, bands at 4 k-points): 26 s on 4 vCPUs (Intel Xeon Platinum 8488C).", "Our DFT code, r²SCAN DFPT Γ-point phonons, permittivity and Born charges with their ground state (18 atoms, 75 k-points, further k-points of its own for the field's response): 61 s on 16 vCPUs (AMD EPYC).", "pydefect, finite-size charge corrections, 39 runs: 2 to 5 s each on 4 vCPUs, summing to 2.0 min.", "Our DFT code, DD-RSH-CAM single point of a supercell, 4 runs (1 k-point): from 98 s (73 atoms) to 7.1 min (72 atoms) on 4 vCPUs (Intel Xeon), summing to 17 min.", "Its runs, timed or not, include those on the perfect crystal, and the semilocal search for the defect's structures."]}}